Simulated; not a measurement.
{"formula": "MgAl2O4", "space_group": "R3m", "property": "refractive index and optical absorption", "method": {"name": "r²SCAN by independent particles, moved to HSE06's gap, without excitons, local fields, phonons or spin–orbit coupling", "program": "dft", "known_error": "In our tests on 54 crystals with direct gaps over 1.2 eV, it missed the refractive index measured below the gap by 3% on average, while Abbe numbers were about a quarter too high, and absorption near the edge was often only half the measured."}, "notes": ["The onsets share the error of HSE06's gap. In our tests on 19 crystals other than halides to which it gave over 6 eV, HSE06 missed the measured gap, mostly an edge of absorption, by 0.65 eV on average, and was usually too narrow.", "The remaining notes are on the crystal's structure and ground state.", "The gap in r²SCAN is typically 20 to 30% too narrow, by our tests."], "structure": {"cell": {"a": 5.689, "c": 14.059}, "sites": [["Mg", "3a", 0, 0, 0], ["Mg", "3a", 0, 0, 0.3768], ["Al", "3a", 0, 0, 0.6187], ["Al", "9b", 0.1711, 0.8289, 0.8309], ["O", "3a", 0, 0, 0.2385], ["O", "3a", 0, 0, 0.7529], ["O", "9b", 0.1531, 0.8469, 0.0927], ["O", "9b", 0.1731, 0.8269, 0.5744]], "relaxed_in": "r²SCAN", "starting_structure": "a calculated one from the Materials Project"}, "values": {"refractive_index_at_long_wavelengths": 1.68, "electronic_permittivity": 2.81, "refractive_index_at_589_nm": 1.69, "birefringence_at_long_wavelengths": 0.0, "birefringence_at_589_nm": 0.0, "abbe_number": 76, "onset_of_direct_absorption_at_1_per_μm_eV": 6.54, "onset_above_band_gap_eV": 0.04, "onset_of_direct_absorption_at_10_per_μm_eV": 7.59, "direct_absorption_at_589_nm_per_μm": 0, "efficiency_of_an_ideal_solar_cell_0.5_μm_thick_by_direct_absorption_percent": 0.0}, "measured": ["Measured on MgAl2O4 (Fd-3m): electronic permittivity 3 (square of refractive index).", "Measured on MgAl2O4 (Fd-3m): electronic permittivity 2.77 (300 K, infrared reflectance).", "Measured on MgAl2O4 (cubic spinel, Fd-3m): refractive index 1.72 (ceramic).", "Measured on MgAl2O4 (spinel, Fd-3m): refractive index 1.719 (ceramic, at 546 nm).", "Measured on MgAl2O4 (spinel, Fd-3m): refractive index 1.72 (visible light)."], "ground_state": {"method": "r²SCAN", "program": "dft", "energy_above_hull_meV_per_atom": 48, "magnetic_order": "none"}, "notes_on_the_results": {"notes": ["Every transition is moved up by 1.00 eV, which makes the least direct gap 6.49 eV, as in HSE06. That is also its band gap.", "The transition across r²SCAN's least direct gap, at Γ, is allowed: its Kane energy 2|p|²/m is 3.04 eV, as a mean over polarisations (4.6 across c and 0.00 along c). That is summed over the 2 transitions within about 0.03 eV of the lowest. Another strong transition lies only 0.13 eV higher, and isn't counted.", "Some polarisation reaches 1 per μm at 6.52 eV, and at 6.61 eV all of them do, a spread of 0.10 eV. By axis, it is first reached at 6.52 eV across c and 6.61 eV along c.", "Up to 13 eV, the mean ε₂, smoothed by 0.1 eV, has a peak of 3.1 at 12.2 eV.", "The remaining notes are on the crystal's structure and ground state.", "The crystal lies 48 meV per atom above another structure of this formula, a measured one (COD 9005807) in space group Fd-3m."]}, "run_times": {"this_property": ["HSE06 single point with band energies (14 atoms, 50 k-points, bands at 2 k-points): 14 s on 16 vCPUs (AMD EPYC).", "r²SCAN single point with independent-particle optics (14 atoms, 5×5×5 k-mesh, 74 bands, k·p interpolation between the k-points): 26 s on 4 vCPUs (AMD EPYC).", "r²SCAN single point with independent-particle optics (14 atoms, 5×5×5 k-mesh, 1 k-point for the optics, 23 empty bands): 9 s on 4 vCPUs (AMD EPYC).", "Together these used 6.1 vCPU-minutes."]}}